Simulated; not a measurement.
{"formula": "C18H18N2", "space_group": "P-1", "property": "band gap under pressure", "method": {"name": "r²SCAN+rVV10, from cells of slightly less and more volume with the shape and atoms relaxed, at 0 K", "program": "dft", "known_error": "In our tests of r²SCAN on nine mostly stiff crystals without moments, the gap's dE/d ln V was on average 1.0 eV from the measured one and its dE/dP 7 meV per GPa, though a soft crystal's error per GPa can be many times that."}, "notes": ["Its molecules, chains or layers are only weakly bound to one another, so the modulus, and any slope per GPa, is rough.", "The remaining notes are on the crystal's structure and ground state.", "In a crystal of molecules, the gap in r²SCAN+rVV10 was typically 35 to 45% narrower than by G₀W₀ in our tests."], "values": {"gap_slope_with_pressure_meV_per_GPa": -139, "gap_slope_with_log_volume_eV": 1.62, "least_direct_gap_slope_with_log_volume_eV": 1.51, "hydrostatic_bulk_modulus_GPa": 11.7}, "structure": {"cell": {"a": 6.051, "b": 6.231, "c": 9.466, "alpha": 101.47, "beta": 100.55, "gamma": 92.02}, "sites": [["C", "2i", 0.0445, 0.3437, 0.3839], ["C", "2i", 0.0924, 0.1832, 0.2664], ["C", "2i", 0.1255, 0.7059, 0.5411], ["C", "2i", 0.1383, 0.0468, 0.168], ["C", "2i", 0.1708, 0.5488, 0.4248], ["C", "2i", 0.2588, 0.9235, 0.5861], ["C", "2i", 0.2865, 0.469, 0.9289], ["C", "2i", 0.354, 0.5985, 0.3462], ["C", "2i", 0.4131, 0.2932, 0.9532], ["H", "2i", 0.1123, 0.4425, 0.8704], ["H", "2i", 0.1817, 0.9278, 0.0806], ["H", "2i", 0.173, 0.0455, 0.6513], ["H", "2i", 0.2877, 0.9847, 0.4903], ["H", "2i", 0.3122, 0.7321, 0.2887], ["H", "2i", 0.3411, 0.1249, 0.9142], ["H", "2i", 0.3822, 0.4553, 0.2665], ["H", "2i", 0.4248, 0.9098, 0.652], ["H", "2i", 0.5128, 0.653, 0.4234], ["N", "2i", 0.3728, 0.6764, 0.9756]], "relaxed_in": "r²SCAN+rVV10", "starting_structure": "a measured one from the Crystallography Open Database"}, "ground_state": {"method": "r²SCAN+rVV10", "program": "dft", "energy_above_hull_meV_per_atom": 254, "band_gap_eV": 2.63, "magnetic_order": "none"}, "notes_on_the_results": {"notes": ["With 2% less and more volume (steps of 0.02 in ln V), and the shape and atoms relaxed, the pressure changes by +0.25 and −0.21 GPa, which is a bulk modulus of 11.7 GPa. Each 1% of volume changes a by 0.12%, b by 0.26% and c by 0.57%, and the angles too.", "The r²SCAN+rVV10 gap changes by −33 meV when squeezed and by +32 meV when stretched, so dE/d ln V is 1.62 eV and dE/dP is −138.9 meV per GPa.", "The least direct gap changes by −31 meV when squeezed and by +29 meV when stretched, so its dE/d ln V is 1.51 eV and its dE/dP is −129.2 meV per GPa.", "The remaining notes are on the crystal's structure and ground state.", "Its volume ends 8% smaller than in the measured structure from which it began. The calculation leaves out thermal and zero-point expansion."]}, "run_times": {"this_property": ["r²SCAN+rVV10 relaxation in a fixed cell, 11 runs (38 atoms, 120 k-points): from 20 s (1 step) to 79 s (10 steps) on 16 vCPUs (Intel Xeon), summing to 8.1 min.", "r²SCAN+rVV10 single point with band energies, 3 runs (38 atoms, 36 k-points): from 14 s to 15 s (both of those: bands at 83 k-points) on 16 vCPUs (Intel Xeon), summing to 43 s.", "Together these used 2.4 vCPU-hours."]}}